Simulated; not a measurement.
{"material": "amorphous Zn₆₃Sn₂₂In₁₅ oxide", "nominal_atomic_percent": {"In": 6.54, "O": 56.43, "Sn": 9.59, "Zn": 27.45}, "how_its_cells_were_made": "The learned potential PET-MAD-S 1.6 cooled 6 melts of about 99 atoms (starting temperature 3000 to 4000 K) at 66 to 87 K/ps, with its pressure corrected to DFT's, to 45% of their starting temperature, and then to 300 K in a few ps. VASP, in r²SCAN+rVV10 without spin, then relaxed each glass's atoms and volume at 0 K. Springs kept the hot anions from pairing. So fast a quench leaves more disorder than a real glass has, and the composition may really crystallise or unmix.", "cell": "Number 4 of 6. One cell's values scatter about the glass's.", "atoms_in_the_cell": {"In": 6, "O": 57, "Sn": 10, "Zn": 28}, "structure": {"method": "A learned potential's quench, last relaxed in r²SCAN+rVV10 by our DFT code.", "cubic_cell_side_angstrom": 10.751, "positions_angstrom": {"In": [[3.25, 6.62, 7.51], [2.94, 9.44, 2.94], [7.95, 9.76, 0.66], [8.47, 0.9, 8.7], [1.11, 1.85, 1.96], [1.43, 1.56, 8.46]], "O": [[8.26, 4.98, 6.53], [9.54, 8.84, 1.97], [3.24, 3.51, 5.53], [1.63, 6.19, 9.09], [2.85, 2.3, 2.98], [6.76, 8.4, 2.04], [4.48, 4.9, 8.23], [1.86, 7.8, 3.74], [4.81, 2.45, 1.04], [5.85, 3.68, 5.95], [9.24, 7.49, 9.66], [4.81, 8.68, 4.18], [3.41, 7.91, 1.39], [5.43, 9.86, 7.18], [4.1, 10.28, 9.84], [10.09, 6.71, 4.33], [0.33, 3.29, 0.71], [7.43, 0.41, 2.2], [1.15, 1.54, 6.12], [10.69, 9.5, 5.07], [9.74, 4.5, 2.84], [7.51, 8.93, 4.65], [7.39, 6.19, 3.88], [5.03, 6.26, 6.01], [2.1, 5.01, 3.23], [8.54, 9.78, 7.77], [8.54, 0.79, 5.58], [7.25, 4.63, 9.05], [3.01, 4.71, 0.37], [8.11, 3.02, 4.38], [5.7, 0.96, 4.36], [4.8, 5.31, 2.94], [8.27, 2.87, 1.0], [6.71, 1.66, 7.57], [10.34, 1.41, 3.45], [10.02, 4.73, 9.55], [3.74, 7.74, 9.2], [0.95, 8.67, 10.21], [2.53, 8.56, 6.68], [1.04, 10.34, 8.13], [6.79, 6.99, 7.99], [1.8, 3.52, 8.5], [1.81, 5.99, 6.16], [1.86, 1.22, 10.65], [6.76, 8.67, 10.05], [10.52, 3.95, 5.39], [5.66, 6.35, 0.19], [4.55, 10.55, 2.09], [9.75, 2.23, 7.72], [8.13, 6.01, 0.97], [10.4, 7.72, 7.12], [0.35, 5.98, 0.89], [6.72, 0.75, 9.96], [1.28, 10.47, 2.07], [2.89, 10.61, 4.79], [3.63, 1.52, 7.87], [9.53, 10.67, 10.29]], "Sn": [[7.41, 6.62, 9.9], [8.89, 4.98, 4.6], [6.21, 9.9, 3.29], [6.87, 1.98, 5.61], [6.33, 5.17, 7.26], [5.23, 0.57, 8.52], [10.09, 2.03, 5.5], [0.83, 7.61, 5.5], [9.42, 4.5, 0.87], [1.29, 4.51, 10.15]], "Zn": [[10.52, 10.05, 3.22], [1.42, 10.31, 6.15], [10.21, 9.08, 8.64], [2.6, 9.3, 8.79], [8.95, 3.97, 8.11], [2.32, 7.3, 10.64], [8.57, 1.98, 2.72], [3.25, 6.59, 2.87], [8.51, 7.77, 3.26], [10.3, 7.71, 0.56], [4.63, 4.69, 4.76], [3.52, 3.41, 7.44], [8.87, 9.58, 5.88], [10.52, 6.44, 8.5], [2.81, 1.76, 4.94], [6.84, 8.86, 8.02], [6.61, 2.16, 0.56], [3.47, 4.0, 2.11], [4.53, 5.13, 10.12], [6.36, 6.24, 2.07], [4.11, 9.46, 5.85], [4.9, 8.36, 0.01], [3.73, 0.86, 0.43], [1.62, 4.44, 5.04], [4.7, 1.63, 2.83], [0.48, 5.91, 2.84], [6.16, 7.39, 4.92], [0.67, 10.42, 0.15]]}}, "density": {"method": "The volume that VASP's r²SCAN+rVV10 gave after the learned potential's quench.", "known_error": "It was 4% from the measured density (root mean square) in 45 oxide glasses and dense films.", "g_per_cm3": 6.17}, "thermal_conductivity": {"method": "Calculated by the harmonic theory of Allen and Feldman, in r²SCAN+rVV10 without spin, by our plane-wave PAW DFT code. That relaxed the cell's atoms again at its volume, to 0.003 eV/Å, and found its force constants by perturbation theory, at 500 eV and Γ. They were interpolated to 4×4×4 wavevectors, with the long-ranged forces of the Born charges. A mode's diffusivity sums its couplings to the others by the heat flux, and we gave that sum's delta function a Gaussian's standard deviation of 0.97 meV, which is four spacings of the lower half of the modes. The modes have Bose–Einstein statistics, and the structure is frozen at every temperature. Anharmonicity, the long free paths of sound waves, any electrons' heat and a film's interfaces are left out.", "known_error": "It usually reads low, and it failed its check on films. For about 55 bulk oxide glasses at room temperature, it gave a median 0.8 of the measured value, and 0.65 to 1.1 for eight in ten. About a quarter of those were measured as diffusivities, which we multiplied by our own heat capacities. For 19 oxide and nitride films the median was 0.8 too, but that range was 0.5 to 1.6, and it predicted the changes between one laboratory's films no better than assuming none. In–Zn and In–Ga–Zn oxides read 0.45 to 0.75, and no oxide of Hf or Zr could be checked. Other temperatures are nearly unchecked, and the cold values can be much lower still, as Si₃N₄'s was at 100 K.", "at_300_k_w_per_m_k": 0.793, "along_x_y_and_z_at_300_k_w_per_m_k": [0.812, 0.784, 0.784], "by_temperature_w_per_m_k": {"100 K": 0.46, "150 K": 0.597, "200 K": 0.689, "250 K": 0.751, "300 K": 0.793, "400 K": 0.844, "500 K": 0.871, "600 K": 0.887}}, "dielectric_response": {"method": "Perturbation theory in r²SCAN+rVV10 by our DFT code, on a shifted 2×2×2 mesh, with the ions' part from the harmonic modes at Γ. One soft mode can dominate that part in a cell.", "known_error": "These weren't themselves checked against measurements. In 356 oxide cells both constants were a median 2% above those of a method in VASP, whose static constant erred by about 25% against measured oxides. That one was 1.6 to 1.8 times too high for five of nine films with much La or Zr, and only 0.4 to 0.6 of the four highest measured constants, those of Nb₂O₅, SrTa₂O₆, LaLuO₃ and a bismuth borate.", "electronic_dielectric_constant": 4.34, "static_dielectric_constant": 14.9, "mean_born_charges_e": {"In": 3.25, "O": -2.09, "Sn": 3.95, "Zn": 2.14}}, "run_times": ["r²SCAN+rVV10 relaxation, perturbation theory with a field and Allen–Feldman sums in our DFT code (101 atoms): 768 s on 16 vCPUs (Intel Xeon)."]}